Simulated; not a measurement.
{"formula": "NaPaNpSe4", "space_group": "Imma", "property": "relaxed structure and formation energy", "method": {"name": "r²SCAN+rVV10", "program": "dft", "known_error": "On compounds of Pa to Cm in our tests, with or without rVV10, it missed over 50 measured formation enthalpies by 0.07 to 0.08 eV per atom and 147 volumes by 2.2% on average."}, "notes": ["A learned potential took the relaxation's first steps, and DFT finished it. No distortion of lower symmetry was looked for, except any that an order of spins or orbitals brings, so the crystal may be unstable against one.", "The values with spin–orbit coupling rest on a further run, with no atom moved and the spins started along c. All the others leave it out. With Pa to Cm we haven't tested the coupling's effect on the formation energy against measurement, and it can differ much between functionals and between programs.", "The hull is built from a list of measured and predicted phases of these elements, in the same method. Most of those were relaxed by a learned potential and then loosely by DFT, which in a few left the potential's cell as it was.", "In our tests the cohesive energies of Th to Cm missed by up to 1 eV per atom.", "A label such as Se1 counts that element's sites, in the structure's order.", "The formation energy is relative to bcc Na, tetragonal Pa, α-Np and trigonal Se.", "Our list of phases has no other structure of this formula, so none was compared.", "Few compounds of Pa have been made, so a missing competing phase is likelier than usual.", "A partly filled 5f shell has several states in r²SCAN, and a calculation can end in one that is up to 0.1 eV per atom above the lowest, with another gap and another ranking of the magnetic orders.", "The moments on protactinium and neptunium are the spins alone, without the orbital moment, which opposes the spin and is usually as large or larger. The real moments on protactinium and neptunium, and their order, may be quite different, or they may vanish.", "Protactinium and neptunium have no stable isotopes, so this crystal is radioactive.", "Its two gaps alone don't show whether spin–orbit coupling has inverted the bands.", "With spin–orbit coupling a gap in r²SCAN+rVV10 is usually too narrow, unless the bands are inverted, so it needn't be nearer the real one than the gap without.", "r²SCAN+rVV10 can choose the wrong magnetic order, or give one to a crystal that really has none."], "values": {"formation_energy_eV_per_atom": -1.637, "energy_above_hull_meV_per_atom": 79, "cohesive_energy_eV_per_atom": 5.02, "band_gap_eV": 0.51, "gap_is_direct": true, "least_direct_gap_eV": 0.51, "density_g_per_cm3": 6.02, "volume_Å3_per_atom": 31.81, "magnetic_order": "ferromagnetic", "kind_of_order_is_decided_in_this_method": true, "net_moment_μB_per_formula_unit": 5.0, "formation_energy_with_spin_orbit_eV_per_atom": -1.606, "band_gap_with_spin_orbit_eV": 0.33, "dimensions_of_bonding": 3, "is_polar": false, "nearest_neighbours_Å": {"Na–Se": 2.83, "Pa–Se": 2.85, "Np–Se": 2.93}, "neighbours": {"Na": "4 Se (2 at 2.83 and 2 at 2.87 Å) [NaSe₄ tetrahedron]", "Pa": "6 Se (2 at 2.85 and 4 at 2.89 Å) [PaSe₆ octahedron, angles 84 to 96°]", "Np": "6 Se (4 at 2.93 and 2 at 2.95 Å) [NpSe₆ octahedron, angles 84 to 96°]", "Se1": "1 Na at 2.87 Å, 2 Pa at 2.89 Å and 1 Np at 2.95 Å", "Se2": "1 Na at 2.83 Å, 1 Pa at 2.85 Å and 2 Np at 2.93 Å"}, "lowest_mixture_of_other_formulas": [{"formula": "PaNp2Se5", "space_group": "Pnma", "share_of_atoms": 0.571, "formation_energy_eV_per_atom": -1.817, "structure_is_from": "Alexandria"}, {"formula": "Na2PaSe3", "space_group": "C2/m", "share_of_atoms": 0.429, "formation_energy_eV_per_atom": -1.581, "structure_is_from": "OQMD"}], "energy_above_that_mixture_meV_per_atom": 79}, "structure": {"cell": {"a": 8.574, "b": 8.599, "c": 12.079}, "sites": [["Na", "4e", 0, 0.25, 0.6217], ["Pa", "4c", 0.25, 0.25, 0.25], ["Np", "4a", 0, 0, 0], ["Se", "8h", 0, 0.0249, 0.2439], ["Se", "8i", 0.2312, 0.25, 0.0145]], "relaxed_in": "r²SCAN+rVV10", "before_relaxation": {"source": "a calculated one from the Alexandria database", "space_group": "Imma", "cell": {"a": 8.515, "b": 8.53, "c": 12.188}, "sites": [["Na", "4e", 0, 0.25, 0.6217], ["Pa", "4c", 0.25, 0.25, 0.25], ["Np", "4a", 0, 0, 0], ["Se", "8h", 0, 0.0239, 0.2398], ["Se", "8i", 0.2309, 0.25, 0.0177]]}}, "notes_on_the_results": {"notes": ["Through its 4 Se, Na shares corners with 6 Pa and 6 Np. Through its 6 Se, Pa shares edges with 2 Pa and 4 Np, and corners with 6 Na. Through its 6 Se, Np shares edges with 4 Pa and 2 Np, and corners with 6 Na.", "The band gap is direct, at Γ. Both edges of the gap belong to the majority spin. r²SCAN puts the filled 5f levels of protactinium and neptunium too high and the empty ones too low, so the real gap may be much wider than r²SCAN's."]}, "run_times": {"relaxation_and_ground_state": ["The learned potential PET-OMat, first guess at the structure, which DFT may not use (14 atoms): 12 s on 4 vCPUs (AMD EPYC).", "r²SCAN+rVV10 single point, 4 runs (14 atoms, spin-polarised): from 2.8 min (3×3×3 k-mesh, light settings) to 6.0 min (32 k-points, light settings) on 4 vCPUs (Intel Xeon), summing to 20 min.", "r²SCAN+rVV10 single point, 13 runs (spin-polarised): from 1.7 min (14 atoms, 3×3×3 k-mesh, light settings) to 26 min (28 atoms, 64 k-points) on 16 vCPUs (Intel Xeon), summing to 1.8 h.", "r²SCAN+rVV10 relaxation (14 atoms, 48 k-points, spin-polarised, 5 steps): 4.5 min on 16 vCPUs (Intel Xeon).", "r²SCAN+rVV10 single point, with its SCF unconverged (28 atoms, 16 k-points, spin-polarised, light settings): 10 min on 16 vCPUs (Intel Xeon).", "r²SCAN+rVV10 single point with band energies, 3 runs (14 atoms, spin-polarised): from 3.6 min (3×3×3 k-mesh, bands at 12 k-points) to 8.5 min (128 k-points, bands at 76 k-points) on 16 vCPUs (Intel Xeon), summing to 18 min.", "r²SCAN+rVV10+SOC single point with band energies, 2 runs (14 atoms, 3×3×3 k-mesh): 12 min (bands at 12 k-points) and 22 min (with a search for the band edges over many further k-points) on 16 vCPUs (Intel Xeon).", "Together these used 48 vCPU-hours."]}}